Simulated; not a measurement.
{"formula": "LiPb2SbS4", "space_group": "Imma", "property": "Bader charges", "method": {"name": "r²SCAN, with Bader's analysis of the density", "program": "our DFT code", "known_error": "In our tests on over 100 crystals, our DFT code's and VASP's mean charges of an element differed by 0.01 e in the median, and by about 0.3 e at most, in perchlorates, where our DFT code's match a calculation with all the electrons."}, "notes": ["Sites are numbered by element in the order of the structure's list, and are given only where an element's atoms differ by 0.05 e or more.", "A Bader charge is not an oxidation state: in a salt it's usually smaller, and in an alloy it also counts how the atoms share the space.", "Our own script averages the atoms' charges, and gives any maximum of the density on a bond between two like atoms of a non-metal or metalloid to those atoms.", "Electrons between the atoms, as in an electride, count as an atom's unless the density has a maximum there.", "The values leave out spin–orbit coupling.", "The remaining notes are on the crystal's structure and ground state.", "The ground state's two gaps alone don't show whether spin–orbit coupling has inverted the bands."], "caution": "The crystal's structure or ground state is in some doubt; see the notes after the results.", "values": {"mean_charges_e": {"Li": 0.91, "Pb": 1.04, "Sb": 1.26, "S": -1.06}, "charges_of_unlike_sites_e": {"S1": -1.02, "S2": -1.11}, "mean_basin_volumes_Å3": {"Li": 4.1, "Pb": 23.9, "Sb": 20.5, "S": 28.7}}, "structure": {"cell": {"a": 8.072, "b": 8.182, "c": 11.323}, "sites": [["Li", "4a", 0, 0, 0], ["Pb", "4b", 0, 0, 0.5], ["Pb", "4c", 0.25, 0.25, 0.25], ["Sb", "4d", 0.25, 0.25, 0.75], ["S", "8h", 0, 0.0153, 0.7617], ["S", "8i", 0.2359, 0.25, 0.9915]], "relaxed_in": "r²SCAN", "starting_structure": "a calculated one from the Alexandria database"}, "ground_state": {"method": "r²SCAN", "program": "our DFT code", "energy_above_hull_meV_per_atom": 59, "magnetic_order": "none"}, "notes_on_the_results": {"notes": ["The remaining notes are on the crystal's structure and ground state.", "The ground state's bands, in r²SCAN, touch or overlap only slightly, and that functional can close a real gap."]}, "run_times": {"this_property": ["Our DFT code, r²SCAN single point with Bader charges (16 atoms, 6×6×6 k-mesh): 15 s on 16 vCPUs (Intel Xeon)."]}}